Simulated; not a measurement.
{"formula": "CuSb6O8(SO4)2", "space_group": "P-1", "property": "infrared spectrum", "method": {"name": "r²SCAN+rVV10, from the harmonic vibrations at Γ and the Born charges, with those charges from Berry phases, and with the electronic permittivity in HSE06", "program": "dft", "known_error": "In our tests of r²SCAN on 200 measured infrared and Raman lines of 41 crystals, half of the frequencies were within 1.6% and nine in ten within 7%, soft ones worst, but no intensity was compared with a measurement; none of those tests was on a magnet."}, "notes": ["In our tests HSE06's electronic permittivity was 5% below the measured one in MnO, and 7 to 25% below PBEsol+U's in four oxides.", "By symmetry, the optical modes are 36Ag, seen in Raman spectra alone; and 36Au, seen in infrared spectra alone.", "Only a few kinds of bond are examined in naming a mode's motion, so it may also stretch others.", "The lines are at their harmonic, transverse frequencies. Stability away from Γ wasn't calculated. Intensities are areas, averaged over directions and for a mole of the formula as it's written. A relative one has the largest as 100, and is null where symmetry forbids the line. Only the main shares of the kinetic energy are given.", "The values leave out spin–orbit coupling.", "The remaining notes are on the crystal's structure and ground state.", "r²SCAN binds monovalent Cu in oxides too weakly against divalent Cu and the metal, by about 0.1 eV for each Cu atom in our test against measurement. So it makes Cu₂O unstable against CuO and Cu, though the real one is stable.", "Without a U, the gap in r²SCAN+rVV10 of a compound with moments on an open d shell can be several times too narrow.", "r²SCAN+rVV10 can choose the wrong magnetic order, or give one to a crystal that really has none."], "caution": "Some of these results are doubtful; see the notes after them.", "values": {"infrared_active_lines": 36, "strongest_line_cm-1": 1100, "its_intensity_km_per_mol": 2420, "total_intensity_km_per_mol": 21196, "highest_polar_longitudinal_frequency_cm-1": 1209, "lines": [{"frequency_cm-1": 50, "symmetry": "Au", "relative_intensity": 5, "raman_active": false, "kinetic_energy": "O 66%, Sb 15%"}, {"frequency_cm-1": 55, "symmetry": "Ag", "relative_intensity": null, "raman_active": true, "kinetic_energy": "O 58%, Sb 36%"}, {"frequency_cm-1": 57, "symmetry": "Ag", "relative_intensity": null, "raman_active": true, "kinetic_energy": "Sb 52%, O 37%"}, {"frequency_cm-1": 69, "symmetry": "Ag", "relative_intensity": null, "raman_active": true, "kinetic_energy": "Sb 61%, O 34%"}, {"frequency_cm-1": 83, "symmetry": "Au", "relative_intensity": 6, "raman_active": false, "kinetic_energy": "Sb 49%, O 40%"}, {"frequency_cm-1": 93, "symmetry": "Ag", "relative_intensity": null, "raman_active": true, "kinetic_energy": "Sb 85%"}, {"frequency_cm-1": 93, "symmetry": "Au", "relative_intensity": 2, "raman_active": false, "kinetic_energy": "O 57%, Sb 22%, Cu 16%"}, {"frequency_cm-1": 95, "symmetry": "Ag", "relative_intensity": null, "raman_active": true, "kinetic_energy": "O 65%, S 24%", "motion": "shifts SO₄ groups"}, {"frequency_cm-1": 103, "symmetry": "Au", "relative_intensity": 6, "raman_active": false, "kinetic_energy": "Sb 43%, O 33%, Cu 19%"}, {"frequency_cm-1": 106, "symmetry": "Ag", "relative_intensity": null, "raman_active": true, "kinetic_energy": "Sb 52%, O 46%"}, {"frequency_cm-1": 109, "symmetry": "Au", "relative_intensity": 14, "raman_active": false, "kinetic_energy": "O 50%, Sb 36%"}, {"frequency_cm-1": 116, "symmetry": "Au", "relative_intensity": 2, "raman_active": false, "kinetic_energy": "Sb 48%, Cu 42%"}, {"frequency_cm-1": 118, "symmetry": "Ag", "relative_intensity": null, "raman_active": true, "kinetic_energy": "Sb 53%, O 43%"}, {"frequency_cm-1": 124, "symmetry": "Au", "relative_intensity": 9, "raman_active": false, "kinetic_energy": "Sb 49%, O 40%"}, {"frequency_cm-1": 126, "symmetry": "Ag", "relative_intensity": null, "raman_active": true, "kinetic_energy": "O 60%, Sb 21%, S 18%", "motion": "shifts SO₄ groups"}, {"frequency_cm-1": 133, "symmetry": "Au", "relative_intensity": 0, "raman_active": false, "kinetic_energy": "Sb 53%, O 32%"}, {"frequency_cm-1": 138, "symmetry": "Au", "relative_intensity": 11, "raman_active": false, "kinetic_energy": "O 46%, Sb 39%"}, {"frequency_cm-1": 139, "symmetry": "Ag", "relative_intensity": null, "raman_active": true, "kinetic_energy": "O 56%, Sb 40%"}, {"frequency_cm-1": 149, "symmetry": "Ag", "relative_intensity": null, "raman_active": true, "kinetic_energy": "Sb 74%, O 22%"}, {"frequency_cm-1": 156, "symmetry": "Ag", "relative_intensity": null, "raman_active": true, "kinetic_energy": "O 65%, Sb 35%"}, {"frequency_cm-1": 161, "symmetry": "Au", "relative_intensity": 7, "raman_active": false, "kinetic_energy": "O 51%, Sb 43%"}, {"frequency_cm-1": 171, "symmetry": "Ag", "relative_intensity": null, "raman_active": true, "kinetic_energy": "O 63%, Sb 26%"}, {"frequency_cm-1": 172, "symmetry": "Au", "relative_intensity": 27, "raman_active": false, "kinetic_energy": "O 54%, Sb 29%"}, {"frequency_cm-1": 181, "symmetry": "Ag", "relative_intensity": null, "raman_active": true, "kinetic_energy": "Sb 69%, O 30%"}, {"frequency_cm-1": 185, "symmetry": "Au", "relative_intensity": 7, "raman_active": false, "kinetic_energy": "O 57%, Sb 33%"}, {"frequency_cm-1": 191, "symmetry": "Ag", "relative_intensity": null, "raman_active": true, "kinetic_energy": "Sb 70%, O 29%"}, {"frequency_cm-1": 206, "symmetry": "Ag", "relative_intensity": null, "raman_active": true, "kinetic_energy": "Sb 58%, O 42%"}, {"frequency_cm-1": 213, "symmetry": "Au", "relative_intensity": 4, "raman_active": false, "kinetic_energy": "O 59%, Sb 22%, Cu 19%"}, {"frequency_cm-1": 223, "symmetry": "Au", "relative_intensity": 2, "raman_active": false, "kinetic_energy": "O 53%, Sb 40%"}, {"frequency_cm-1": 234, "symmetry": "Au", "relative_intensity": 0, "raman_active": false, "kinetic_energy": "Sb 41%, O 35%, Cu 24%"}, {"frequency_cm-1": 239, "symmetry": "Ag", "relative_intensity": null, "raman_active": true, "kinetic_energy": "O 67%, Sb 32%"}, {"frequency_cm-1": 242, "symmetry": "Ag", "relative_intensity": null, "raman_active": true, "kinetic_energy": "Sb 65%, O 33%"}, {"frequency_cm-1": 250, "symmetry": "Au", "relative_intensity": 3, "raman_active": false, "kinetic_energy": "Sb 52%, O 28%, Cu 20%"}, {"frequency_cm-1": 272, "symmetry": "Ag", "relative_intensity": null, "raman_active": true, "kinetic_energy": "O 81%, Sb 18%"}, {"frequency_cm-1": 291, "symmetry": "Au", "relative_intensity": 7, "raman_active": false, "kinetic_energy": "O 65%, Sb 17%, Cu 17%"}, {"frequency_cm-1": 296, "symmetry": "Au", "relative_intensity": 7, "raman_active": false, "kinetic_energy": "Cu 40%, O 34%, Sb 26%"}, {"frequency_cm-1": 313, "symmetry": "Au", "relative_intensity": 18, "raman_active": false, "kinetic_energy": "O 80%"}, {"frequency_cm-1": 321, "symmetry": "Ag", "relative_intensity": null, "raman_active": true, "kinetic_energy": "O 93%"}, {"frequency_cm-1": 407, "symmetry": "Ag", "relative_intensity": null, "raman_active": true, "kinetic_energy": "O 98%", "motion": "bends SO₄ groups"}, {"frequency_cm-1": 409, "symmetry": "Au", "relative_intensity": 32, "raman_active": false, "kinetic_energy": "O 97%", "motion": "bends SO₄ groups"}, {"frequency_cm-1": 435, "symmetry": "Ag", "relative_intensity": null, "raman_active": true, "kinetic_energy": "O 98%", "motion": "bends SO₄ groups"}, {"frequency_cm-1": 440, "symmetry": "Au", "relative_intensity": 2, "raman_active": false, "kinetic_energy": "O 98%", "motion": "bends SO₄ groups"}, {"frequency_cm-1": 441, "symmetry": "Ag", "relative_intensity": null, "raman_active": true, "kinetic_energy": "O 96%", "motion": "stretches Sb–O"}, {"frequency_cm-1": 454, "symmetry": "Au", "relative_intensity": 48, "raman_active": false, "kinetic_energy": "O 96%", "motion": "stretches Sb–O"}, {"frequency_cm-1": 460, "symmetry": "Ag", "relative_intensity": null, "raman_active": true, "kinetic_energy": "O 97%", "motion": "stretches Sb–O"}, {"frequency_cm-1": 463, "symmetry": "Au", "relative_intensity": 93, "raman_active": false, "kinetic_energy": "O 91%", "motion": "stretches Sb–O"}, {"frequency_cm-1": 498, "symmetry": "Au", "relative_intensity": 29, "raman_active": false, "kinetic_energy": "O 91%", "motion": "stretches Cu–O"}, {"frequency_cm-1": 501, "symmetry": "Ag", "relative_intensity": null, "raman_active": true, "kinetic_energy": "O 95%", "motion": "stretches Sb–O"}, {"frequency_cm-1": 515, "symmetry": "Au", "relative_intensity": 37, "raman_active": false, "kinetic_energy": "O 95%", "motion": "stretches Sb–O"}, {"frequency_cm-1": 525, "symmetry": "Ag", "relative_intensity": null, "raman_active": true, "kinetic_energy": "O 95%", "motion": "stretches Sb–O"}, {"frequency_cm-1": 549, "symmetry": "Au", "relative_intensity": 52, "raman_active": false, "kinetic_energy": "O 89%", "motion": "stretches Sb–O"}, {"frequency_cm-1": 562, "symmetry": "Ag", "relative_intensity": null, "raman_active": true, "kinetic_energy": "O 92%", "motion": "stretches Sb–O"}, {"frequency_cm-1": 579, "symmetry": "Au", "relative_intensity": 44, "raman_active": false, "kinetic_energy": "O 79%, S 18%", "motion": "bends SO₄ groups"}, {"frequency_cm-1": 585, "symmetry": "Ag", "relative_intensity": null, "raman_active": true, "kinetic_energy": "O 78%, S 21%", "motion": "bends SO₄ groups"}, {"frequency_cm-1": 590, "symmetry": "Au", "relative_intensity": 15, "raman_active": false, "kinetic_energy": "O 74%, S 26%", "motion": "bends SO₄ groups"}, {"frequency_cm-1": 596, "symmetry": "Ag", "relative_intensity": null, "raman_active": true, "kinetic_energy": "O 76%, S 24%", "motion": "bends SO₄ groups"}, {"frequency_cm-1": 607, "symmetry": "Au", "relative_intensity": 54, "raman_active": false, "kinetic_energy": "O 91%", "motion": "stretches Sb–O"}, {"frequency_cm-1": 616, "symmetry": "Ag", "relative_intensity": null, "raman_active": true, "kinetic_energy": "O 82%, S 18%", "motion": "bends SO₄ groups"}, {"frequency_cm-1": 617, "symmetry": "Au", "relative_intensity": 12, "raman_active": false, "kinetic_energy": "O 80%, S 20%", "motion": "bends SO₄ groups"}, {"frequency_cm-1": 631, "symmetry": "Ag", "relative_intensity": null, "raman_active": true, "kinetic_energy": "O 96%", "motion": "stretches Sb–O"}, {"frequency_cm-1": 666, "symmetry": "Au", "relative_intensity": 21, "raman_active": false, "kinetic_energy": "O 97%", "motion": "stretches Sb–O"}, {"frequency_cm-1": 698, "symmetry": "Au", "relative_intensity": 4, "raman_active": false, "kinetic_energy": "O 97%", "motion": "stretches Sb–O"}, {"frequency_cm-1": 700, "symmetry": "Ag", "relative_intensity": null, "raman_active": true, "kinetic_energy": "O 95%", "motion": "stretches Sb–O"}, {"frequency_cm-1": 716, "symmetry": "Ag", "relative_intensity": null, "raman_active": true, "kinetic_energy": "O 97%", "motion": "stretches Sb–O"}, {"frequency_cm-1": 944, "symmetry": "Au", "relative_intensity": 30, "raman_active": false, "kinetic_energy": "O 89%", "motion": "stretches S–O"}, {"frequency_cm-1": 946, "symmetry": "Ag", "relative_intensity": null, "raman_active": true, "kinetic_energy": "O 90%", "motion": "stretches S–O"}, {"frequency_cm-1": 985, "symmetry": "Au", "relative_intensity": 86, "raman_active": false, "kinetic_energy": "O 61%, S 39%", "motion": "stretches S–O antisymmetrically"}, {"frequency_cm-1": 985, "symmetry": "Ag", "relative_intensity": null, "raman_active": true, "kinetic_energy": "O 60%, S 40%", "motion": "stretches S–O antisymmetrically"}, {"frequency_cm-1": 1091, "symmetry": "Ag", "relative_intensity": null, "raman_active": true, "kinetic_energy": "O 62%, S 38%", "motion": "stretches S–O antisymmetrically"}, {"frequency_cm-1": 1100, "symmetry": "Au", "relative_intensity": 100, "raman_active": false, "kinetic_energy": "O 62%, S 38%", "motion": "stretches S–O antisymmetrically"}, {"frequency_cm-1": 1172, "symmetry": "Ag", "relative_intensity": null, "raman_active": true, "kinetic_energy": "O 55%, S 45%", "motion": "stretches S–O antisymmetrically"}, {"frequency_cm-1": 1176, "symmetry": "Au", "relative_intensity": 77, "raman_active": false, "kinetic_energy": "O 55%, S 45%", "motion": "stretches S–O antisymmetrically"}]}, "structure": {"cell": {"a": 5.514, "b": 7.654, "c": 9.263, "alpha": 96.37, "beta": 93.7, "gamma": 109.89}, "sites": [["Cu", "1a", 0, 0, 0], ["Sb", "2i", 0.2963, 0.9822, 0.7195], ["Sb", "2i", 0.3423, 0.356, 0.303], ["Sb", "2i", 0.3431, 0.6636, 0.9829], ["O", "2i", 0.0361, 0.16, 0.1835], ["O", "2i", 0.058, 0.5187, 0.2715], ["O", "2i", 0.1058, 0.2603, 0.5982], ["O", "2i", 0.2482, 0.8499, 0.2533], ["O", "2i", 0.323, 0.7342, 0.4791], ["O", "2i", 0.3314, 0.129, 0.9227], ["O", "2i", 0.4422, 0.7985, 0.7961], ["O", "2i", 0.4638, 0.48, 0.1278], ["S", "2i", 0.1283, 0.712, 0.3559]], "relaxed_in": "r²SCAN+rVV10", "starting_structure": "a measured one from the Crystallography Open Database"}, "ground_state": {"method": "r²SCAN+rVV10", "program": "dft", "energy_above_hull_meV_per_atom": 10, "magnetic_order": "antiferromagnetic"}, "notes_on_the_results": {"notes": ["The second strongest line, at 463 cm⁻¹, is 93% as strong as the strongest, so a small error could make them change places.", "The Born charges, as means over directions and each element's atoms, are 1.74 for Cu, 3.80 for Sb, −2.06 for O and 4.24 for S. A line's dipole needn't follow from the mean Born charges, since their principal values run from 1.02 to 2.60 for Cu, from 2.89 to 4.66 for Sb, from −3.82 to −0.67 for O and from 3.34 to 4.91 for S.", "The polar mode at 50 cm⁻¹ is so soft that it would need more k-points than we allow."]}, "run_times": {"this_property": ["r²SCAN+rVV10 finite-difference Γ-point phonons with their ground state (50 atoms, 36 k-points, spin-polarised): 12 h on 16 vCPUs (AMD EPYC).", "r²SCAN+rVV10 single point with Berry-phase polarisation, 76 runs (50 atoms, 84 k-points, spin-polarised): 17 to 39 min each on 16 vCPUs, summing to 31 h.", "HSE06 single point (50 atoms, 12 k-points, spin-polarised): 1.9 min on 16 vCPUs (AMD EPYC).", "HSE06 DFPT permittivity and Born charges with their ground state (50 atoms, 12 k-points, spin-polarised): 2.4 h on 32 vCPUs (AMD EPYC).", "Together these used 765 vCPU-hours."]}}